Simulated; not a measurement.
{"formula": "Cu3(P2O7)2", "space_group": "P-1", "property": "relaxed structure and formation energy", "method": {"name": "r²SCAN", "program": "dft", "known_error": "On oxides and halides in our tests, it missed measured formation enthalpies by 0.07 eV per atom and volumes by 1% on average. Its competing phases and elements may have used any of our builds. Put on one zero, their energies agreed within 0.13 meV per atom in nine of ten, but about one magnetic run in fifty ended in another state."}, "notes": ["The hull is built from a list of measured and predicted phases of these elements, in the same method. Most of those were relaxed by a learned potential and then loosely by DFT, which in a few left the potential's cell as it was.", "In our tests the cohesive energies of 22 transition metals missed by 0.4 eV per atom on average, and a compound carries its elements' errors in proportion.", "A label such as Cu1 counts that element's sites, in the structure's order.", "The formation energy is relative to fcc Cu, black P (measured enthalpies usually start from red P or else from white P, which lies higher) and O₂ molecules.", "r²SCAN can choose the wrong magnetic order, or give one to a crystal that really has none."], "caution": "Some of these results are doubtful; see the notes after them.", "structure": {"cell": {"a": 4.564, "b": 7.156, "c": 8.121, "alpha": 72.32, "beta": 76.46, "gamma": 76.07}, "sites": [["Cu", "1a", 0, 0, 0], ["Cu", "2i", 0.0241, 0.735, 0.4556], ["P", "2i", 0.3558, 0.3427, 0.7814], ["P", "2i", 0.4059, 0.7686, 0.7029], ["O", "2i", 0.1941, 0.225, 0.9483], ["O", "2i", 0.2193, 0.3899, 0.6138], ["O", "2i", 0.2432, 0.2633, 0.3376], ["O", "2i", 0.2712, 0.8441, 0.5335], ["O", "2i", 0.32, 0.5573, 0.8133], ["O", "2i", 0.2991, 0.7484, 0.2475], ["O", "2i", 0.288, 0.912, 0.8147]], "relaxed_in": "r²SCAN", "before_relaxation": {"source": "a calculated one from the Alexandria database", "space_group": "P-1", "cell": {"a": 4.686, "b": 7.154, "c": 8.253, "alpha": 73.53, "beta": 75.45, "gamma": 76.18}, "sites": [["Cu", "1a", 0, 0, 0], ["Cu", "2i", 0.0307, 0.7395, 0.465], ["P", "2i", 0.3477, 0.3354, 0.7755], ["P", "2i", 0.4089, 0.7601, 0.7169], ["O", "2i", 0.1768, 0.2262, 0.9448], ["O", "2i", 0.2106, 0.3822, 0.614], ["O", "2i", 0.2472, 0.2731, 0.3267], ["O", "2i", 0.2579, 0.8526, 0.5601], ["O", "2i", 0.3173, 0.5482, 0.8152], ["O", "2i", 0.3169, 0.7606, 0.2559], ["O", "2i", 0.3212, 0.8898, 0.8461]]}}, "values": {"formation_energy_eV_per_atom": -1.742, "energy_above_hull_meV_per_atom": 53, "cohesive_energy_eV_per_atom": 4.84, "band_gap_eV": 0.55, "gap_is_direct": false, "least_direct_gap_eV": 0.61, "density_g_per_cm3": 3.7, "volume_Å3_per_atom": 11.5, "magnetic_order": "ferromagnetic", "kind_of_order_is_decided_in_this_method": false, "net_moment_μB_per_formula_unit": 1.0, "dimensions_of_bonding": 3, "is_polar": false, "nearest_neighbours_Å": {"P–O": 1.49, "Cu–O": 1.83}, "neighbours": {"Cu1": "6 O (4 at 1.91 and 2 at 2.65 Å) [CuO₄ square]", "Cu2": "5 O (2 at 1.83, 2 at 1.85 and 1 at 2.47 Å) [CuO₄ square]", "P1 and P2": "4 O at 1.49 to 1.60 Å", "O1, O3, O4 and O7": "1 P at 1.49 to 1.53 Å and 1 Cu at 1.83 to 1.91 Å (P–O–Cu 130 to 151°)", "O2 and O6": "1 P at 1.54 Å and 2 Cu (1 at 1.85 and 1 at 2.47 to 2.65 Å)", "O5": "2 P at 1.59 and 1.60 Å (137° apart)"}, "shortest_distances_of_other_pairs_Å": {"Cu–Cu": 3.27}, "lowest_mixture_of_other_formulas": [{"formula": "Cu2P2O7", "space_group": "C2/c", "share_of_atoms": 0.524, "formation_energy_eV_per_atom": -1.811, "structure_is_from": "the Materials Project"}, {"formula": "CuP2O6", "space_group": "C2/c", "share_of_atoms": 0.429, "formation_energy_eV_per_atom": -1.973, "structure_is_from": "the Materials Project"}, {"formula": "O2", "space_group": "C2/m", "share_of_atoms": 0.048, "formation_energy_eV_per_atom": -0.028, "structure_is_from": "the Materials Project"}], "energy_above_that_mixture_meV_per_atom": 53}, "notes_on_the_results": {"notes": ["DFT reaches this structure both by itself and after a learned potential has taken the relaxation's first steps. No distortion of lower symmetry was looked for, except any that an order of spins or orbitals brings, so the crystal may be unstable against one.", "Another state ties with parallel spins, which are shown by convention.", "The lowest orders that were compared lie within 1 meV per magnetic atom of each other, so in this method the crystal would order only below about 10 K, if at all, unless other pairs of spins couple more strongly.", "Through its 6 O, Cu1 shares corners with 2 Cu (Cu–O–Cu 106°) and 6 P. Through its 5 O, Cu2 shares an edge with 1 Cu, and corners with 1 Cu (Cu–O–Cu 106°) and 5 P. Through its 4 O, P1 shares corners with 5 Cu and 1 P (P–O–P 137°). Through its 4 O, P2 shares corners with 3 Cu and 1 P (P–O–P 137°).", "Another structure of this formula, one from the Materials Project in space group P2_1/c, lies 4 meV per atom above the crystal, which counts as a tie, and its volume is about 7% larger.", "The magnetic order is undecided, since the lowest states are too close to rank with confidence.", "The band gap runs from the top of the valence bands at the zone-boundary point k = (0.5, 0, 0) in the majority spin to the bottom of the conduction bands at the zone-boundary point k = (0, 0, 0.5) in the other. The least direct gap within one spin lies at the zone-boundary point k = (0, 0, 0.5). Here k is in the reciprocal axes of the conventional cell.", "Without a U, the gap in r²SCAN of a compound with moments on an open d shell can be several times too narrow."]}, "run_times": {"relaxation_and_ground_state": ["The learned potential PET-MAD, first guess at the structure, which DFT may not use (21 atoms): 18 s on 4 vCPUs (AMD EPYC).", "r²SCAN single point, 23 runs: from 9 s (21 atoms, 45 k-points, spin-polarised) to 2.4 min (42 atoms, 256 k-points, spin-polarised) on 16 vCPUs (AMD EPYC), summing to 12 min.", "r²SCAN relaxation, 4 runs (21 atoms): from 18 s (160 k-points, 2 steps) to 80 s (160 k-points, spin-polarised, 13 steps) on 16 vCPUs (AMD EPYC), summing to 2.5 min.", "r²SCAN single point with band energies, 2 runs (21 atoms, 512 k-points, spin-polarised): 63 s (bands at 68 k-points) and 90 s (bands at 275 k-points) on 16 vCPUs (AMD EPYC).", "Together these used 4.6 vCPU-hours."]}}